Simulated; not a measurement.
{"formula": "ScTi2Ir9", "space_group": "P4/mmm", "property": "optical response and colour of a metal", "method": {"name": "r²SCAN", "program": "dft", "known_error": "In our tests on 21 metals, its reflectance near 633 nm missed the measured one by 4 percentage points in the median, but by 19 to 28 in copper, TiN and AuAl₂, and in an earlier test by 38 in VN."}, "notes": ["The spectrum is that of independent particles, without local fields or spin–orbit coupling. The free electrons' damping isn't calculated, but taken as 0.1 eV. The transitions between bands are smeared by 0.1 eV, and their lifetimes, which would smooth peaks and dips, are left out.", "A reflectance is a flat surface's at normal incidence, and the colour is that of its mirror reflection in daylight. They and ε are means over polarisations. The film is free-standing and has that mean ε, and the sunlight is AM1.5G. The sphere is far smaller than the wavelength, and a value for a range is a mean over photon energy. The dip is the lowest clear local minimum from 390 to 750 nm, and its place is only rough.", "The lowest plasmon is taken as the first energy at which ε₁ rises through zero with an ε₂ under 2, or under 5 if that zero is sharp."], "structure": {"cell": {"a": 3.873, "c": 11.623}, "sites": [["Sc", "1a", 0, 0, 0], ["Ti", "2g", 0, 0, 0.3336], ["Ir", "1c", 0.5, 0.5, 0], ["Ir", "2e", 0, 0.5, 0.5], ["Ir", "2h", 0.5, 0.5, 0.3356], ["Ir", "4i", 0, 0.5, 0.173]], "relaxed_in": "r²SCAN", "starting_structure": "a guess, made by putting other elements into another crystal's structure, and relaxing or resizing it with learned potentials"}, "values": {"unscreened_plasma_energy_of_free_electrons_eV": 5.62, "least_unscreened_plasma_energy_over_polarisations_eV": 5.17, "polarisation_of_plasmon_and_onset": "across c", "lowest_plasmon_eV": null, "interband_onset_eV": null, "reflectance_percent": {"450 nm": 64, "550 nm": 59, "633 nm": 54, "650 nm": 52}, "permittivity_at_633_nm": {"ε1": 15, "ε2": 27}, "dip_in_reflectance": {"wavelength_nm": 700, "reflectance_percent": 49}, "interband_ε2": {"0.5 eV": 61, "0.75 eV": 43, "1 eV": 37, "1.25 eV": 43, "1.5 eV": 23, "2 eV": 29, "3 eV": 31, "5 eV": 9.3}, "colour_CIELAB": {"L*": 81, "a*": -2, "b*": -4, "C*": 5}, "sunlight_absorbed_by_an_opaque_piece_percent": 36, "daylight_through_a_10_nm_film_percent": 11, "width_of_hyperbolic_range_eV": 0.0, "absorption_of_a_small_sphere_in_water_um2_per_um3": {"400 to 700 nm": 7.1, "700 to 1350 nm": 4.7}, "mean_interband_ε2_from_800_to_2500_nm": 41}, "ground_state": {"method": "r²SCAN", "program": "dft", "energy_above_hull_meV_per_atom": 7, "magnetic_order": "none"}, "notes_on_the_results": {"notes": ["The free electrons' plasma energy is 5.62 eV (5.8 across c and 5.2 along c). The plasmon is given for light polarised across c, where the crystal conducts best. That polarisation's ε₁ first rises through zero at 1.63 eV, but with an ε₂ of 20 that is too damped to count as a plasmon. That polarisation has no plasmon up to 24 eV.", "Up to 8 eV, the mean ε₂ of the transitions between bands has a local peak of 39 at 2.4 eV. For light polarised across c, the ε₂ of the transitions between bands is already over 1 at 0.3 eV, the lowest energy that is looked at, so no onset is given.", "Between 0.5 and 5 eV, a small sphere of it in water absorbs with its most prominent peak at 1.64 eV, where its cross-section for each volume is 8.7 μm² per μm³ and ε is −0.74 + 19i for the polarisation that absorbs most. By 5 eV that cross-section has risen further, to 45. The sphere's plasmon needs ε₁ near −3.5 and a small ε₂.", "From 2.55 eV to 2.71 eV, ε₁ is negative for one polarisation and positive for another. But to count as hyperbolic it has to be larger in size than ε₂ in both, and no such range is 0.05 eV wide. Within that stretch it comes nearest at 2.64 eV, where ε is −3.2 + 37i across c and 3.2 + 39i along c."]}, "run_times": {"this_property": ["r²SCAN single point with independent-particle optics (12 atoms, 384 k-points, 192-point k-mesh for the optics, 211 bands, k·p interpolation between the k-points): 2.1 min on 4 vCPUs (AMD EPYC)."]}}